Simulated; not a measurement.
{"formula": "La3BeSbS7", "space_group": "P6_3", "property": "spin–orbit splittings at the band edges", "method": {"name": "r²SCAN with spin–orbit coupling", "program": "dft", "known_error": "In our tests on 11 semiconductors with no atom heavier than tellurium, r²SCAN's split-off energies were typically 5% under the measured ones (in Carrier and Wei, arXiv:cond-mat/0403409), while its gaps are usually too narrow, and its spin splittings have had only one test against measurement (Sakano et al., arXiv:1205.3005)."}, "notes": ["The bands, and so the gap, were made self-consistent with spin–orbit coupling, with no atom moved.", "The remaining notes are on the crystal's structure and ground state.", "The gap in r²SCAN is typically 20 to 30% too narrow, by our tests."], "structure": {"cell": {"a": 10.232, "c": 6.36}, "sites": [["La", "6c", 0.143, 0.3977, 0], ["Be", "2b", "1/3", "2/3", 0.4124], ["Sb", "2a", 0, 0, 0.2383], ["S", "2b", "1/3", "2/3", 0.7576], ["S", "6c", 0.0973, 0.2521, 0.5632], ["S", "6c", 0.1142, 0.5917, 0.2822]], "relaxed_in": "r²SCAN", "starting_structure": "a calculated one from the Materials Project"}, "values": {"r²SCAN_gap_without_the_coupling_eV": 1.78, "r²SCAN_gap_with_the_coupling_eV": 1.76, "valence_top_at": "K", "conduction_bottom_at": "K", "valence_spin_splitting_meV": 0, "conduction_spin_splitting_meV": 0}, "ground_state": {"method": "r²SCAN", "program": "dft", "energy_above_hull_meV_per_atom": 96, "magnetic_order": "none"}, "notes_on_the_results": {"notes": ["Without the coupling, neither edge is a threefold level that lies clear of the other bands, so no split-off energy is given.", "Spins at the valence edge: the band's two branches lie within 1 meV of each other. The edge is a valley away from the k-points at which time reversal makes them meet, so it has no linear coefficient.", "Spins at the conduction edge: the band's two branches lie within 1 meV of each other. The edge is a valley away from the k-points at which time reversal makes them meet, so it has no linear coefficient. Of such points the band comes nearest to the edge at Γ, 57 meV higher, near which its branches part by 2αk, with α of 0.10 eV Å across [0 0 1] and next to nothing along it."]}, "run_times": {"this_property": ["r²SCAN+SOC single point with band energies (24 atoms, 36 k-points, with a search for the band edges over many further k-points): 2.2 min on 16 vCPUs (AMD EPYC)."]}}